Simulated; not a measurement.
{"film": "amorphous In–Ga–Zn oxide (In:Ga:Zn = 1:2:1)", "defect": "one H in an oxygen vacancy", "method": "Plane-wave PAW DFT in VASP 6.6.1, with the potentials In_d, Ga_d_GW, Zn, O and H, at 450 eV, in a periodic amorphous cell of about 72 metal atoms, made self-consistent at the one k-point (¼, ¼, ¼). Each run begins with a rough one in PBEsol, which in a charged cell gives a BRMIX warning, as it starts from neutral atoms. Every run is a single point at a structure that r²SCAN relaxed in our DFT code, in a cell that a learned potential had quenched. A defect's structure is a minimum from a search about one site. It needn't be the lowest there, nor its charge the stable one. The cell has one defect for about 100 O, and a uniform background cancels any charge. Its O are matched to the perfect film's by the least movement, which also names any vacant site, and a distance from the defect is from the nearest of that site and its H. r²SCAN and LAK are meta-GGAs, and HSE06 is a screened hybrid. A shift is a core electron's binding energy, as XPS sees it, less its element's mean in the perfect cell. An initial-state shift has no hole, and is that of the depth of r²SCAN's 1s level, for the metals too. A shift with the hole comes from the cost in total energy of taking an electron from one atom's O 1s, In 3d, Ga 2p or Zn 2p shell and out of the cell, while the valence electrons relax, without spin, and the atoms and the other core electrons are held. That cost less the 1s level's depth is set against its mean over eight O, or two atoms of that metal, drawn at random from the perfect cell, and the difference is added to the initial-state shift. A defect's cell is aligned with the perfect one on the levels of the half of the atoms that lie furthest from the defect. The atoms described are any hydroxyl's O, the nearest metal to any H on metal and, where electrons are trapped, the nearby metal or pair of metals whose spheres gain most s electrons in r²SCAN. Beside an H, those must also match the metals that hold the electrons in our DFT code. If that leaves no O or no metal, the most changed one is added, which is that within 4 Å whose 1s level the defect moves most, up or down. In, Ga and Zn count as bonded to O within 2.65, 2.35 and 2.5 Å, and to H within 2.45, 2.2 and 2.25, and H to O within 1.3.", "film's_making": "The film is modelled by 8 cubic, periodic and stoichiometric cells of 171 atoms, with no surface and no hydrogen of their own. A learned potential cooled each from a melt, at 10 K/ps from 1,900 to 700 K, at no pressure. r²SCAN relaxed the cells to zero pressure, though a cube keeps a shear stress of about 1 GPa, and aged them: it put a vacancy (neutral, and +2) or a proton at each O, or a hydride beside each metal atom, relaxed, undid that and relaxed again, and kept any form that was over 0.04 eV lower with no O–O or metal–metal bond. A wider search can still find lower ones. A sputtered or ALD film isn't made so, and its structure may differ.", "known_errors": "An initial-state shift can have the wrong sign beside a defect: in our first 450 or so defects, r²SCAN's hole added 0.4 to 1.0 eV at a hydroxyl, and took 0.3 to 1.0 eV from a metal with trapped electrons, 0.2 ± 0.1 from a hydride's metal and 0.1 ± 0.2 from an O beside a vacancy. Beside a charged defect that was alone, with no free carriers, the shifts would be roughly 0.2 eV higher for each positive charge and lower for each negative one, which can be 100% of them, and that isn't added. The few drawn atoms leave the zero of the shifts with a hole unsure by about 0.04 eV, or 8% of a shift of 0.5 eV. In five defects' cells, a cutoff of 600 eV or four k-points moved r²SCAN's shifts by at most 0.01 eV, or 2% of their mean size. Between gases, such shifts were within about 5% of those of PySCF with all electrons, though each metal had only two or three gases. No larger cell was tried, and no second code has repeated a film.", "lab_check": "Against hydroxyls' measured O 1s shifts in eight crystalline hydroxides and oxyhydroxides, r²SCAN's were 14% (0.16 eV) off on average, mostly too small, which passes our bar of 25%. LAK's and HSE06's were 12% off. In amorphous InGaZnO₄, ZnGa₂O₄ and ZnAl₂O₄, seven separations of O 1s from a metal's line, less the same in that metal's own oxide, were 92% (0.23 eV) off in r²SCAN, which misses that bar, though the sources themselves scatter by 0.1 to 0.3 eV. The shifts of metal–metal bonds in GaSe and InSe had the right sign and were 33% too small, but are too few for a test. No shift at a vacancy or a hydride was checked.", "series": "XPS shifts: single H atoms in oxygen vacancies in amorphous In–Ga–Zn oxide (In:Ga:Zn = 1:2:1)", "cell": {"name": "cell 3, site 106, from a later search", "atoms_with_no_defect": "In18 Ga36 Zn18 O99", "side_Å": 12.83, "film's_density_g/cm³": 5.66}, "charge": "−1", "hydrogen_is": "H on metal", "metals_about_the_vacant_site_in_the_perfect_film": "InGa2Zn", "atoms_within_4_Å_of_the_defect_or_described_below,_by_their_numbers_in_this_cell,_xyz_in_Å": "the vacant site: 2.11 0.57 -0.71; H 170: 0.00 0.00 0.00; Ga 22: 3.70 0.32 -0.77; In 2: 1.35 0.23 -2.18; Zn 68: 1.00 -1.31 0.67; In 15: -1.47 1.11 -0.19; O 155: 0.23 -1.63 -1.56; O 103: 0.25 -0.49 2.30; O 122: 0.18 2.06 -1.43; Ga 25: 1.33 2.92 -0.19; O 133: 1.78 2.08 1.35; O 110: 2.94 -1.20 1.19; O 125: 4.33 1.37 0.67; O 161: -1.03 2.02 1.60; Ga 48: 0.49 1.38 2.53; O 101: -2.72 -0.28 -1.06; Ga 29: -1.53 -0.88 2.44; O 165: -1.89 -2.18 1.02; O 106: 4.73 0.80 -2.41; O 120: 2.29 1.54 -3.84; O 72: 2.38 -1.28 -3.43; O 73: 4.96 -1.12 -0.61; O 138: 2.45 3.82 -1.30; O 134: -2.97 0.04 1.61; Ga 36: -1.23 -2.03 -2.69; O 130: 0.67 -3.28 1.31; Ga 38: -3.47 -1.35 0.35; In 9: 3.56 2.52 2.36; O 140: -2.22 3.16 -0.67; In 12: 3.75 0.08 -4.25; O 107: 2.85 -3.34 -0.75; In 13: -1.04 -3.84 0.15; O 115: -0.03 0.11 -4.05; Ga 20: 4.30 -2.53 0.56", "about_this_form": ["A wider search in r²SCAN has since found a lower form at this site and charge.", "Its H is bonded as at charge +1, and metals nearby trap the two further electrons. Except in Ga-rich films with no In, such forms nearly always lie over their site's form at +1 in HSE06, even with the Fermi level at the conduction edge."], "atoms": [{"line": "O 1s of atom 103", "is": "the most changed O within 4 Å", "neighbours_(and_how_many_O_each_metal_has)": "Ga at 1.83 Å (5 O), Ga at 1.89 Å (5 O), Zn at 1.98 Å (4 O)", "from_the_defect_Å": 2.36, "in_the_perfect_film": "Ga at 1.85 Å (5 O), Zn at 1.94 Å (5 O), Ga at 2.00 Å (5 O), In at 2.49 Å (6 O)", "moved_from_there_Å": 1.02, "initial-state_shift_in_r²SCAN_eV": -0.49, "of_which_the_change_from_the_perfect_film_eV": -0.71, "shift_with_the_hole_eV": {"r²SCAN": -0.41, "LAK": -0.44, "HSE06": -0.44}}, {"line": "Zn 2p of atom 68", "is": "the nearest metal to an H on metal", "neighbours": "O at 1.98, 2.01, 2.10 and 2.38 Å; H at 1.78 Å; nearest metal Ga at 3.11 Å", "from_the_defect_Å": 1.78, "in_the_perfect_film": "O at 1.94, 1.97, 2.19, 2.25 and 2.35 Å; nearest metal Ga at 3.19 Å", "moved_from_there_Å": 0.39, "initial-state_shift_in_r²SCAN_eV": 0.41, "of_which_the_change_from_the_perfect_film_eV": 0.12, "shift_with_the_hole_eV": {"r²SCAN": 0.2, "LAK": 0.24, "HSE06": 0.19}}, {"line": "Ga 2p of atom 22", "is": "a metal with a share of the trapped electrons", "neighbours": "O at 1.89, 1.92 and 2.00 Å; nearest metal In at 2.75 Å", "from_the_defect_Å": 1.61, "in_the_perfect_film": "O at 1.84, 1.84, 1.86 and 1.90 Å; nearest metal Ga at 2.97 Å", "moved_from_there_Å": 0.27, "s_electrons_gained_in_r²SCAN": 0.1, "initial-state_shift_in_r²SCAN_eV": -0.33, "of_which_the_change_from_the_perfect_film_eV": -0.06, "shift_with_the_hole_eV": {"r²SCAN": -0.88, "LAK": -0.91, "HSE06": -0.93}}, {"line": "In 3d of atom 2", "is": "a metal with a share of the trapped electrons", "neighbours": "O at 2.21, 2.25, 2.30, 2.31 and 2.32 Å; nearest metal Ga at 2.75 Å", "from_the_defect_Å": 1.69, "in_the_perfect_film": "O at 2.10, 2.14, 2.17, 2.19, 2.19 and 2.22 Å; nearest metal Zn at 3.06 Å", "moved_from_there_Å": 0.47, "s_electrons_gained_in_r²SCAN": 0.08, "initial-state_shift_in_r²SCAN_eV": 0.05, "of_which_the_change_from_the_perfect_film_eV": 0.31, "shift_with_the_hole_eV": {"r²SCAN": -0.41, "LAK": -0.41, "HSE06": -0.49}}], "other_atoms_within_4_Å": {"columns": "the atom (and its neighbours), its distance from the defect in Å, its initial-state shift in r²SCAN, and the change in that from the perfect film, in eV", "rows": ["In 15 (5 O and 1 H, was 6 O) 1.85 -0.05 -0.33", "O 155 (In2GaZn) 2.27 -0.16 -0.40", "O 122 (In3Ga) 2.51 0.57 -0.19", "Ga 25 (4 O, was 5 O) 2.54 0.01 -0.10", "O 133 (InGa2) 2.58 -0.06 0.13", "O 110 (Ga2Zn) 2.73 -0.21 -0.04", "O 125 (InGa2) 2.74 -0.53 -0.17", "O 161 (InGaZn) 2.78 -0.84 -0.02", "Ga 48 (5 O) 2.92 -0.24 -0.09", "O 101 (InGaZn) 2.93 -0.15 -0.31", "Ga 29 (5 O) 3.01 -0.07 -0.30", "O 165 (InGa2, was In2Ga2) 3.07 -0.31 -0.31", "O 106 (In2Ga) 3.13 -0.55 -0.22", "O 120 (In4) 3.28 -0.10 -0.07", "O 72 (In3Zn) 3.30 -0.62 -0.28", "O 73 (Ga3) 3.31 -0.28 -0.29", "O 138 (In2Ga) 3.32 -0.35 0.02", "O 134 (InGa3) 3.38 0.29 -0.24", "Ga 36 (4 O) 3.58 0.18 -0.13", "O 130 (InGaZn2) 3.60 0.41 0.20", "Ga 38 (5 O) 3.74 -0.02 -0.20", "In 9 (6 O, was 5 O) 3.92 0.09 0.15", "O 140 (In3Zn) 3.93 0.23 -0.05", "In 12 (5 O) 3.93 -0.14 -0.16", "O 107 (In2Ga2) 3.97 -0.21 -0.17", "In 13 (6 O) 3.98 0.09 0.15", "O 115 (In2Zn2) 3.99 -0.35 -0.24", "Ga 20 (6 O) 3.99 -0.57 -0.08"]}, "initial-state_shifts_in_r²SCAN_of_the_cell's_98_O": {"mean_change_from_the_perfect_film_of_the_19_within_4_Å_eV": -0.18, "greatest_eV": {"here": 0.83, "at_the_same_sites_in_the_perfect_film": 0.86}, "number_over_+0.8_eV": {"here": 1, "at_the_same_sites_in_the_perfect_film": 1}}, "rough_addition_to_the_shifts_beside_the_defect_if_it_were_alone,_with_no_background_or_free_carriers,_as_a_point_charge_in_the_film's_calculated_static_permittivity_eV": -0.21, "mean_seconds_for_one_hole_on_16_vCPUs,_with_the_last_two_starting_from_r²SCAN's_orbitals": {"the start in PBEsol": 269, "r²SCAN": 465, "LAK": 544, "HSE06": 3070}, "run_times": ["r²SCAN ground state, with core levels and field gradients, in VASP, 2 runs (171 atoms): 721 to 829 s each on 16 vCPUs (AMD EPYC, Intel Xeon).", "single points with a core hole in r²SCAN, then LAK, then HSE06, in VASP, 4 runs (171 atoms): 3,896 to 5,004 s each on 16 vCPUs (AMD EPYC, Intel Xeon).", "LAK ground state, with core levels and field gradients, in VASP (171 atoms): 777 s on 16 vCPUs (AMD EPYC).", "HSE06 ground state, with core levels and field gradients, in VASP (171 atoms): 4,236 s on 16 vCPUs (AMD EPYC)."]}